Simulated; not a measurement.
{"film": "amorphous In–Ga oxide (In:Ga = 1:2)", "defect": "a doubly ionised oxygen vacancy", "series": "Oxygen vacancies in whole cells of amorphous In–Ga–Zn oxides, from film to film", "method": "Plane-wave PAW DFT in our DFT code, at the one k-point (¼, ¼, ¼) and at the film's own fixed lattice. r²SCAN found the structures, with the middle of a smooth cutoff at 330 eV in the searches and then at 540 eV. HSE06, DD-PBE0 and HISS are single points at those structures, at 510 eV. DD-PBE0 has 1/ε∞ = 0.284 of exact exchange, by the film's calculated ε∞, and HISS is a double range-separated hybrid. An even number of electrons was relaxed without spin, and then tested for a lower magnetic state in r²SCAN, but not in the hybrids. \"HSE06, relaxed\" has each structure converged again in HSE06. The search alone was at the k-point (½, ½, ½). A site is named by the metals about its O in the perfect film. A vacancy's site is the O's place that is left over when all O are matched to those by the least movement. The vacancy was relaxed at every O, and again with each near O halfway into it. Further starts came from a learned potential, which relaxed nine hard shakes at every O, and annealed the 16 lowest sites for 16 ps at up to 900 K. The neutral vacancy was relaxed at every O and about the lowest ionised forms, with metals drawn together, but had no anneal of its own, which may raise the level. A neutral form counts only if it keeps its electrons, though one that gives them to the conduction band may lie lower. A minimum or a hop wasn't kept if its atoms that move over 0.5 Å (16 or more, for a neutral form) form a chain across the cell, and so join their own images. A glass can relax for good when it's disturbed. So at low or limiting minima the defect was undone and the film relaxed, and any gain of over 0.05 eV was added back there, and at each minimum that is nearer to that film than to the first. That test can miss a gain, so a low site may still owe some of its depth to one. It can also find a gain that a form hadn't taken, which puts that form too high. A vacancy's O was put back in its own place and in other holes, 24 of them for the lowest sites. A minimum's chain across the cell was counted from the first film. But once the search had ended, up to two refused minima of charge +2 were tested further, if they lay over 0.05 eV under the lowest and had no chain as counted from a film that had relaxed for good. Each was kept if it stayed that low after more tests for a gain, and also after allowing for its change against plain vacancies in a cell four times as large. A gain that those tests found was also added back at any kept minimum that is nearer to its film than to every earlier one. The table's energies are r²SCAN single points at 540 eV on the search's structures. An O's lowest minimum may also be one that the search for hops came upon, and the low sites were searched hardest. The cell's lowest were relaxed again at 540 eV. A linear fit of ours, of the hybrids' energies to interatomic distances, then picked any further minima of charge +2 that a hybrid might put under the lowest, and up to three of those were converged too. One was passed over if it lay in another relaxed film, or if its own or a neighbour's undoing showed a gain in r²SCAN, or by that fit one of over half its depth in a hybrid. No value is the fit's. A formation energy has the Fermi level at the same method's conduction edge, with the atoms at rest, counts O from ½O₂ and H from ½H₂, and has Kumagai and Oba's correction for a charge's images, as the mean over the cell's converged structures at that charge. The level is the Fermi level at which the lowest forms that were found at the two charges tie, wherever they lie in the cell. It's counted from that edge, so one in the gap is negative. Lengths, charges and harmonic wavenumbers are r²SCAN's. In, Ga and Zn count as bonded to O within 2.65, 2.35 and 2.5 Å, and to H within 2.45, 2.2 and 2.25. A bond to O is broken or made if it passes that by 0.15 Å on both sides.", "film's_making": "The film is modelled by 8 cubic, periodic and stoichiometric cells of 180 atoms, with no surface and no hydrogen of their own. A learned potential cooled each from a melt, at 10 K/ps from 1,900 to 700 K, at no pressure. r²SCAN relaxed the cells to zero pressure, though a cube keeps a shear stress of about 1 GPa, and aged them: it put a vacancy (neutral, and +2) or a proton at each O, or a hydride beside each metal atom, relaxed, undid that and relaxed again, and kept any form that was over 0.04 eV lower with no O–O or metal–metal bond. A wider search can still find lower ones. A sputtered or ALD film isn't made so, and its structure may differ.", "known_errors": "In six cells of different compositions, r²SCAN's search for the ionised vacancy went on with more starts at every O, about 65% more hops and a longer anneal at 1,000 K, which lowered the lowest site in two, by 0.05 and 0.15 eV (2 and 10% of the long-range barrier). None of those cells was of lowered density. A minimum that is nearer to several relaxed films than to the first takes the greatest of their gains, which may be too much. At the search's own sites every method takes r²SCAN's gain, which the lowest has in about a third of the cells. Some of a site's depth in a hybrid may be a gain of the film's that r²SCAN lacks. The remaining tests were of defects at single sites in such films. Forms in five compositions were relaxed again in cells eight times as large, in r²SCAN at the lower cutoff and with no new search. Some bare vacancies then gave their electrons to the band, and fell by 0.4 to 1.5 eV (30% of r²SCAN's gap or more), so the small cell can hold forms that a film wouldn't. They were all three neutral ones whose filled level lay within 0.3 eV of the conduction edge, three of 13 from there to 0.7, and seven of nine at +1 within 0.6, but none of 13 deeper forms. With electrons kept at the defect, 39 levels moved by 0.05 eV (root mean square; 4% of that gap), and 81 formation energies by 0.06, but 20 others, in which more than five atoms move over 0.5 Å, by 0.18 (15%). At the same structures, 16 r²SCAN levels differed in VASP by 0.04 eV, and 40 formation energies by 0.07 (root mean squares; 3 and 5% of the gap). From each method's conduction edge, 29 levels lay on average 0.57 eV higher in r²SCAN than in the RPA with G₀W₀'s edge, and 0.40 higher in HSE06 (19 and 14% of G₀W₀'s gap). DD-PBE0's and HISS's differed from the RPA's by 2 and 5% of it (root mean squares), though their gaps are 17% wider.", "lab_check": "We found no measured thermodynamic level or formation energy of this defect in an amorphous film, so those and their trends with composition are unchecked. In crystalline ZnO, each method makes the vacancy deep, with no stable +1 charge, as is observed. Its filled level's depth there was 32% (1.0 eV) less than its absorption peak's energy in HSE06, which misses our bar of 0.8 eV, and 9 to 11% less in DD-PBE0 and HISS. With no bar set, 53 neutral vacancies' filled levels in amorphous InGaZnO₄ were compared with the mean optical depths of states in two sorts of transistor, which were put down to vacancies only by comparison with DFT. On average HSE06's were 17 and 31% too shallow, DD-PBE0's 36 and 13% too deep, and HISS's within 15%. HSE06's gap of amorphous InGaZnO₄ is 21% under measured ones, and DD-PBE0's and HISS's are 8 to 9% over.", "cell": {"name": "cell 1", "atoms": "In24 Ga48 O108", "side_Å": 13.02, "film's_density_g/cm³": 5.82, "defects_per_cm³": "5e+20"}, "table_in_r²SCAN": {"columns": "the O that was taken out and its metals; after a plain relaxation, the O whose place is vacant, the furthest move of an atom in Å and the energy; and the energy of the lowest minimum that was found with the first O's place vacant. Energies are in eV, over the table's lowest.", "rows": ["72 Ga3 72 0.5 2.32 1.63", "73 Ga3 173 2.7 0.95 none", "74 Ga3 74 0.7 2.30 2.00", "75 InGa2 75 0.4 1.21 0.64", "76 InGa3 76 0.6 0.88 0.60", "77 InGa2 77 1.2 1.74 1.62", "78 Ga3 78 0.6 0.60 0.04", "79 InGa2 79 0.9 1.43 0.90", "80 In3Ga 107 1.6 1.22 0.98", "81 In2Ga 81 1.5 1.00 0.90", "82 Ga3 82 0.5 2.05 1.74", "83 In2Ga 83 0.7 2.27 2.27", "84 In2Ga2 84 0.8 1.76 1.76", "85 In2Ga 85 1.2 1.68 1.68", "86 In2Ga2 86 0.9 2.55 2.40", "87 InGa3 173 1.6 0.56 0.51", "88 In2Ga 88 0.5 1.60 1.53", "89 In2Ga2 89 0.5 1.38 1.37", "90 In2Ga2 90 0.7 1.73 1.68", "91 In2Ga2 107 2.3 0.67 3.26", "92 InGa2 92 0.7 3.02 3.02", "93 InGa2 93 1.2 1.03 1.03", "94 In2Ga 94 1.1 1.78 1.78", "95 In2Ga 95 0.8 0.68 0.68", "96 InGa3 96 0.4 1.88 1.67", "97 InGa2 97 0.7 1.13 0.69", "98 In2Ga2 98 0.9 0.98 0.98", "99 InGa2 99 1.2 3.01 3.01", "100 In2Ga 100 0.8 0.66 0.43", "101 Ga3 101 0.7 3.31 3.31", "102 InGa2 102 0.9 2.31 1.88", "103 In2Ga2 103 1.3 0.83 0.40", "104 In2Ga2 104 1.1 1.53 1.53", "105 InGa2 143 2.2 1.09 2.51", "106 In2Ga2 106 0.8 3.10 2.86", "107 In2Ga2 107 0.6 0.67 0.67", "108 InGa2 108 0.8 3.48 3.48", "109 Ga3 109 1.3 2.43 2.43", "110 In2Ga 90 2.6 1.73 none", "111 InGa3 111 1.1 2.03 1.39", "112 InGa2 116 1.6 1.26 none", "113 In2Ga2 113 0.5 1.65 0.48", "114 InGa2 114 0.6 2.01 2.01", "115 In2Ga 115 1.1 2.04 2.03", "116 In2Ga2 116 0.6 2.61 1.26", "117 InGa3 117 0.3 2.46 2.27", "118 In2Ga 118 1.0 3.11 3.08", "119 Ga3 119 0.7 1.81 1.12", "120 InGa2 120 0.7 1.27 1.27", "121 In2Ga2 121 1.5 0.95 0.76", "122 In2Ga 122 0.6 1.77 1.77", "123 InGa2 123 1.3 1.61 1.61", "124 InGa2 124 1.1 2.57 2.57", "125 In2Ga 125 0.9 1.48 1.48", "126 In2Ga 126 1.1 0.62 0.11", "127 Ga3 127 1.3 3.07 3.07", "128 Ga3 128 0.9 2.17 2.17", "129 InGa3 129 0.6 1.07 1.03", "130 InGa2 130 0.9 0.82 0.29", "131 Ga3 131 0.9 0.98 0.94", "132 InGa2 132 1.1 3.46 3.37", "133 InGa2 133 1.0 1.77 1.77", "134 InGa2 134 0.5 1.80 1.61", "135 InGa3 123 2.1 1.61 2.25", "136 In2Ga 136 0.5 0.89 0.85", "137 Ga3 137 1.6 3.25 3.19", "138 InGa2 75 2.4 1.05 2.25", "139 Ga3 139 0.9 1.17 0.53", "140 In2Ga2 140 0.6 1.62 0.95", "141 InGa2 141 1.0 1.04 0.87", "142 In2Ga 142 0.9 0.76 0.73", "143 In2Ga2 143 1.0 0.87 0.84", "144 Ga3 75 2.7 1.21 3.85", "145 Ga3 145 0.5 2.80 2.80", "146 In3Ga 146 0.6 2.37 2.27", "147 Ga3 147 0.8 3.46 3.03", "148 InGa2 148 1.2 2.73 1.91", "149 InGa2 149 0.7 0.26 0.26", "150 In3Ga 150 0.6 2.56 2.56", "151 InGa2 151 0.7 1.66 0.85", "152 InGa2 152 0.7 2.75 2.75", "153 In3Ga 153 0.7 1.62 1.62", "154 InGa2 160 1.7 2.29 none", "155 InGa2 155 1.2 1.96 1.96", "156 Ga3 156 0.7 2.80 2.80", "157 InGa3 157 1.2 2.42 2.42", "158 InGa2 158 1.2 2.68 2.68", "159 In2Ga2 125 2.1 1.48 2.45", "160 Ga3 160 1.0 1.79 1.79", "161 In2Ga2 161 1.1 1.86 1.63", "162 Ga4 162 1.1 1.47 1.47", "163 InGa2 163 1.2 1.91 1.79", "164 InGa2 75 2.4 1.21 none", "165 InGa2 100 2.6 0.66 0.64", "166 In2Ga 166 0.7 3.40 2.79", "167 In2Ga 167 1.3 3.28 3.28", "168 InGa3 168 0.8 0.39 0.00", "169 Ga3 169 0.8 0.68 0.54", "170 InGa2 168 2.3 1.01 1.90", "171 Ga3 171 0.9 0.99 0.71", "172 In2Ga2 172 1.1 1.26 1.26", "173 In2Ga 173 1.4 0.56 0.29", "174 InGa2 174 0.8 2.06 2.06", "175 Ga3 175 0.9 0.64 0.53", "176 InGa2 176 1.0 1.54 1.15", "177 In2Ga 177 0.8 3.88 3.80", "178 InGa2 96 1.7 1.69 none", "179 InGa2 179 0.5 1.19 0.90"], "after_a_plain_relaxation": {"mean_eV": 1.74, "standard_deviation_eV": 0.84, "mean_by_metals_eV": {"InGa3": "1.48 at 9 sites", "In2Ga2": "1.53 at 18 sites", "In2Ga": "1.75 at 19 sites", "InGa2": "1.77 at 36 sites", "Ga3": "1.94 at 21 sites", "In3Ga": "1.94 at 4 sites"}}}, "cell's_gap_eV": {"r²SCAN": 1.71, "HSE06": 2.76, "DD-PBE0": 3.79, "HISS": 3.72, "HSE06, relaxed": 2.85}, "lowest_at_charge_+2": [{"site": "O 168 (InGa3)", "its_metals_in_the_perfect_film_(and_how_many_O_each_has)": "Ga at 1.88 Å (4 O), Ga at 1.91 Å (5 O), Ga at 2.19 Å (5 O), In at 2.34 Å (5 O)", "film's_change": {"furthest_move": "Ga by 1.18 Å", "move_over_0.5_Å": "5 Ga and 5 O", "bonds_broken": "1 In–O and 4 Ga–O", "bonds_made": "2 In–O and 4 Ga–O"}, "atoms_within_3.5_Å_xyz": "Ga 1.25 -0.29 1.83; O -0.90 0.87 -1.95; O 0.27 -1.82 1.51; Ga -1.01 -2.19 0.22; O 1.35 1.50 1.47; In 0.70 -0.49 -2.36; O -0.30 -2.06 -1.48; O -2.32 -1.08 0.74; O 2.44 0.06 -1.23; Ga -1.58 2.21 -0.89; O -1.32 1.17 2.66; O 2.75 -1.18 1.21; O -0.63 3.16 0.32; O -3.07 1.53 0.12", "formation_energy_eV": {"r²SCAN": 2.13, "HSE06": 2.11, "DD-PBE0": 2.96, "HSE06, relaxed": 2.14}, "notes": ["Here or in a minimum beside it the film itself has relaxed for good, for which 0.13 eV, from the search, was added to every method's energy."]}, {"site": "O 78 (Ga3)", "its_metals_in_the_perfect_film_(and_how_many_O_each_has)": "Ga at 1.84 Å (5 O), Ga at 1.93 Å (5 O), Ga at 2.07 Å (5 O)", "film's_change": {"furthest_move": "Ga by 1.16 Å", "move_over_0.5_Å": "4 Ga, 6 O and 1 In", "bonds_broken": "1 In–O and 5 Ga–O", "bonds_made": "2 In–O and 3 Ga–O"}, "atoms_within_3.5_Å_xyz": "Ga -0.59 1.98 0.00; O 0.89 1.77 1.02; O -0.26 1.51 -1.71; Ga -1.69 -0.71 1.66; O -2.08 1.18 0.84; Ga 1.28 0.68 -2.18; O -0.41 -2.15 1.80; O -0.77 -1.92 -2.10; O 1.95 -0.59 2.27; O 2.13 -0.94 -1.98; Ga 1.48 -2.21 1.61; O -2.75 -1.55 0.29; O -0.86 0.17 3.10; Ga 1.07 -2.50 -1.82; O 1.77 -2.76 -0.13; O 2.72 1.49 -1.31; In 1.03 1.16 3.07", "formation_energy_eV": {"r²SCAN": 2.17, "HSE06": 2.18, "DD-PBE0": 3.02, "HSE06, relaxed": 2.23}, "notes": ["Here or in a minimum beside it the film itself has relaxed for good, for which 0.13 eV, from the search, was added to every method's energy."]}], "lowest_at_charge_0,_from_228_starts": [{"site": "O 125 (In2Ga)", "trapped_electrons": {"of_the_highest_filled_level": "In with 3 O has 22% (and gains 0.62 e), In with 4 O has 18% (and gains 0.50 e)", "closest_of_those_metals": "In–In at 2.80 Å, against 3.39 in the perfect film"}, "film's_change": {"furthest_move": "In by 0.49 Å", "bonds_broken": "1 In–O"}, "atoms_within_3.5_Å_xyz": "In -1.07 -1.16 -0.34; In -0.92 0.89 1.56; O 2.27 0.59 -0.13; Ga 1.60 -0.02 -1.74; O 0.08 -1.01 -2.24; O 0.73 1.78 2.43; O -2.94 0.93 0.35; O 0.96 1.48 -2.68; O -1.51 -2.67 1.06; Ga 2.99 -0.35 1.33; O 2.25 -2.02 1.70", "formation_energy_eV": {"r²SCAN": 2.82, "HSE06": 2.55, "DD-PBE0": 2.6, "HISS": 2.84, "HSE06, relaxed": 2.55}}, {"site": "O 130 (InGa2)", "trapped_electrons": {"of_the_highest_filled_level": "In with 3 O has 22% (and gains 0.65 e), Ga with 4 O has 16% (and gains 0.50 e)", "closest_of_those_metals": "In–Ga at 2.63 Å, against 3.50 in the perfect film"}, "film's_change": {"furthest_move": "O by 1.14 Å", "move_over_0.5_Å": "10 O, 2 Ga and 1 In", "bonds_broken": "2 In–O and 10 Ga–O", "bonds_made": "1 In–O and 4 Ga–O"}, "atoms_within_3.5_Å_xyz": "In 0.21 0.42 -1.00; Ga -0.26 -2.02 -0.12; O 0.18 0.06 2.03; O -1.92 1.00 -0.10; Ga -1.57 0.25 1.59; O 1.33 2.14 -0.70; O -2.04 -1.46 0.87; O 1.79 -2.16 -0.94; O 0.60 -2.56 1.42; O -1.15 1.09 -2.65; In -3.19 -0.62 -0.85; O 0.70 -1.02 -3.19; O -0.40 2.62 2.17; O -2.05 -1.66 -2.29", "formation_energy_eV": {"r²SCAN": 2.93, "HSE06": 2.67, "DD-PBE0": 2.71, "HISS": 2.89, "HSE06, relaxed": 2.66}}], "level_(+2/0)_from_the_conduction_edge_eV": {"r²SCAN": 0.35, "HSE06": 0.22, "DD-PBE0": -0.18, "HISS": 0.0, "HSE06, relaxed": 0.2}, "methods_agree_on_its_sign": false, "notes": ["The defect was undone at 46 minima of charge +2, and gains of up to 0.28 eV were added back at 113 of all 516."], "run_times": ["rough r²SCAN relaxations of a search, in our DFT code, 135 runs (179 to 180 atoms): 9 to 62 s each on one H200.", "relaxations with a learned potential, and not DFT, 2 runs (179 atoms): 100 to 105 s each on one shared H100.", "anneals by molecular dynamics, and relaxations with a learned potential, and not DFT, 2 runs (179 atoms): 352 to 361 s each on one shared H100.", "r²SCAN single points at the search's sites, with the search for lower states, in our DFT code, 7 runs (179 atoms): 70 to 100 s each on one H200.", "r²SCAN relaxation and single point, in our DFT code, 10 runs (179 to 180 atoms): 11 to 16 s each on one H200.", "single points in HSE06, DD-PBE0, HISS, with the search for lower states, in our DFT code, 20 runs (179 to 180 atoms): 36 to 53 s each on one H200.", "HSE06 relaxation and single point, in our DFT code, 10 runs (179 to 180 atoms): 19 to 28 s each on one H200.", "single points in r²SCAN, HSE06, DD-PBE0, HISS, with the search for lower states, in our DFT code (180 atoms): 131 s on one H200.", "single points in HSE06, with the search for lower states, in our DFT code (180 atoms): 37 s on one H200.", "the whole cell's rough r²SCAN force constants, by finite differences, in our DFT code, 17 runs (179 atoms): 120 to 148 s each on one H200.", "r²SCAN saddle search and single point, in our DFT code, 10 runs (179 atoms): 12 to 21 s each on one H200.", "HSE06 saddle search and single point, in our DFT code, 10 runs (179 atoms): 25 to 59 s each on one H200.", "the molecule O₂ in each method, in our DFT code (2 atoms): 44 s on one H200.", "r²SCAN saddle search and single point, in our DFT code (179 atoms): 262 s on 8 vCPUs (AMD EPYC).", "single points in HSE06, DD-PBE0, HISS, with the search for lower states, in our DFT code (179 atoms): 45 s on one H100.", "HSE06 saddle search and single point, in our DFT code (179 atoms): 30 s on one H100.", "the whole cell's rough r²SCAN force constants, by finite differences, in our DFT code (179 atoms): 166 s on one H100."]}